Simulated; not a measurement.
{"formula": "NbO2", "space_group": "P2/c", "property": "relaxed structure and formation energy", "method": {"name": "r²SCAN", "program": "dft", "known_error": "On oxides and halides in our tests, it missed measured formation enthalpies by 0.07 eV per atom and volumes by 1% on average. Its competing phases and elements may have used any of our builds. Put on one zero, their energies agreed within 0.13 meV per atom in nine of ten, but about one magnetic run in fifty ended in another state."}, "notes": ["The hull is built from a list of measured and predicted phases of these elements, in the same method. Most of those were relaxed by a learned potential and then loosely by DFT, which in a few left the potential's cell as it was.", "In our tests the cohesive energies of 22 transition metals missed by 0.4 eV per atom on average, and a compound carries its elements' errors in proportion.", "The states at the Fermi level are averaged over about 0.1 eV.", "A label such as Nb1 counts that element's sites, in the structure's order.", "The formation energy is relative to bcc Nb and O₂ molecules."], "caution": "Some of these results are doubtful; see the notes after them.", "structure": {"cell": {"a": 4.836, "b": 5.732, "c": 5.044, "beta": 94.25}, "sites": [["Nb", "2e", 0, 0.1246, 0.25], ["Nb", "2f", 0.5, 0.664, 0.25], ["O", "4g", 0.2493, 0.1414, 0.9255], ["O", "4g", 0.2731, 0.3802, 0.4076]], "relaxed_in": "r²SCAN", "before_relaxation": {"source": "a calculated one from the Alexandria database", "space_group": "P2/c", "cell": {"a": 4.855, "b": 5.811, "c": 5.149, "beta": 93.59}, "sites": [["Nb", "2e", 0, 0.1284, 0.25], ["Nb", "2f", 0.5, 0.6563, 0.25], ["O", "4g", 0.2427, 0.1436, 0.9246], ["O", "4g", 0.2706, 0.3755, 0.4009]]}}, "values": {"formation_energy_eV_per_atom": -2.715, "energy_above_hull_meV_per_atom": 78, "cohesive_energy_eV_per_atom": 6.75, "band_gap_eV": 0.0, "states_at_fermi_level_per_eV_per_atom": 0.18, "unenhanced_sommerfeld_coefficient_mJ_per_K2_per_mol_of_atoms": 0.43, "density_g_per_cm3": 5.95, "volume_Å3_per_atom": 11.62, "magnetic_order": "none", "dimensions_of_bonding": 3, "is_polar": false, "nearest_neighbours_Å": {"Nb–O": 1.91}, "neighbours": {"Nb1": "6 O (2 at 2.09, 2 at 2.10 and 2 at 2.11 Å) [NbO₆ octahedron, angles 83 to 93°]", "Nb2": "6 O (2 at 1.91, 2 at 1.99 and 2 at 2.15 Å) [NbO₆ octahedron, uneven bonds, angles 81 to 109°]", "O1": "3 Nb (1 at 1.91, 1 at 2.10 and 1 at 2.11 Å)", "O2": "3 Nb (1 at 1.99, 1 at 2.09 and 1 at 2.15 Å)"}, "shortest_distances_of_other_pairs_Å": {"Nb–Nb": 2.9}, "lowest_mixture_of_other_formulas": [{"formula": "Nb12O29", "space_group": "C2/m", "share_of_atoms": 0.621, "formation_energy_eV_per_atom": -2.881, "structure_is_from": "the Materials Project"}, {"formula": "Nb2O3", "space_group": "R-3", "share_of_atoms": 0.379, "formation_energy_eV_per_atom": -2.586, "structure_is_by_analogy": true}], "energy_above_that_mixture_meV_per_atom": 55}, "measured": ["Measured on NbO2 (I41/a): band gap 0.88 eV.", "Measured on NbO2 (tetragonal, I41/a): cohesive energy 6.9272 eV per atom (0 K).", "Measured on NbO2 (I41/a): density 5.9 g/cm³ (single crystal, 293 K).", "Measured on NbO2 (tetragonal, I41/a): density 5.9 g/cm³ (theoretical density).", "Measured on NbO2 (I41/a): formation enthalpy -796.2 kJ/mol, or -2.751 eV/atom (298 K).", "Measured on NbO2 (I41/a): formation enthalpy -795.7 kJ/mol, or -2.749 eV/atom (298 K).", "Measured on NbO2 (I41/a): formation enthalpy -2.75 eV/atom (298 K, thermochemical tables).", "Measured on NbO2 (I41/a): volume 11.69 Å³/atom (diffraction).", "Measured on NbO2 (I41/a): volume 11.59 Å³/atom (diffraction).", "Measured on NbO2 (I41/a): volume 11.72 Å³/atom (diffraction)."], "notes_on_the_results": {"notes": ["DFT reaches this structure both by itself and after a learned potential has taken the relaxation's first steps. No distortion of lower symmetry was looked for, except any that an order of spins or orbitals brings, so the crystal may be unstable against one.", "Through its 6 O, each Nb shares edges with 2 Nb, and corners with 8 Nb (Nb–O–Nb 122 to 144°).", "The crystal lies 78 meV per atom above another structure of this formula, one from the Materials Project in space group I4_1/a. That structure has a formation energy of −2.793 eV per atom and 11.7 Å³ per atom, and is listed with 24 atoms in its primitive cell. On its own mesh of k-points, that structure's gap is 0.5 eV in r²SCAN (a full calculation, which looks between those k-points, may find it up to 1 eV narrower, or closed).", "No lower state came from starting with parallel or opposed spins.", "It has no gap, as the valence and conduction bands overlap, by at least 0.48 eV.", "Its bands, in r²SCAN, touch or overlap only slightly, and that functional can close a real gap."]}, "run_times": {"relaxation_and_ground_state": ["The learned potential PET-MAD, first guess at the structure, which DFT may not use (12 atoms): 20 s on 4 vCPUs (AMD EPYC).", "r²SCAN single point, 13 runs (12 atoms): from 6 s (144 k-points, light settings) to 26 s (150 k-points, spin-polarised, light settings) on 4 vCPUs (AMD EPYC), summing to 3.1 min.", "r²SCAN single point, 7 runs: from 9 s to 24 s (both of those: 24 atoms, 72 k-points, spin-polarised, light settings) on 16 vCPUs (AMD EPYC), summing to 93 s.", "r²SCAN relaxation, 3 runs (12 atoms): from 13 s (300 k-points, 10 steps) to 39 s (96 k-points, spin-polarised, 10 steps) on 16 vCPUs (AMD EPYC), summing to 67 s.", "r²SCAN single point with band energies, 3 runs (12 atoms, 320 k-points): from 7 s (bands at 20 k-points) to 24 s (bands at 1,515 k-points) on 16 vCPUs (AMD EPYC), summing to 47 s.", "r²SCAN single point with band energies (12 atoms, 320 k-points, bands at 10 k-points): 15 s on 4 vCPUs (AMD EPYC).", "Together these used 70 vCPU-minutes."]}}